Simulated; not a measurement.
{"material": "amorphous Si₇₀Ge₁₆Al₁₄ oxide", "family": "silicate glasses and oxynitrides", "design": {"base": "Si", "second": "Ge", "second_percent": 16, "third": "Al", "third_percent": 14, "fourth": null, "fourth_percent": 0, "nitrogen": 0}, "nominal_atomic_percent": {"Al": 4.78, "Ge": 5.46, "O": 65.87, "Si": 23.89}, "method": "One cell of this glass, which learned potentials quenched from the melt and DFT then relaxed. One cell's values scatter about the glass's. Springs kept the hot anions from pairing. So fast a quench leaves more disorder than a real glass has, and the composition may really crystallise or unmix. VASP then calculated the cells in r²SCAN+rVV10 at one k-point, without spin. A cell counts as relaxed if no force is over 0.15 eV/Å. A learned potential proposes how the ions follow a strain or a field, and directions in which it slides are pinned. That can leave one cell's modulus a fifth too high. The moduli are Voigt's averages, an upper bound. Neighbours are counted within 1.32 times the cation's usual distance to its three nearest anions, and their means are over the cations. The mean bond length averages each kind of bond's median. The formation energy is from the elements' crystals and molecules, whose runs had their own cutoff and k-meshes, with no correction. The electrons' responses are plain r²SCAN's. The spectrum is of independent electrons on a finer mesh, with the empty bands raised by HSE06's shift. Tauc's line is fitted where α is 30,000 to 100,000 per cm, and no gap is given where it ends well below the cells' lowest transitions. The index is at 633 nm, from ε∞ in a finite field, with that spectrum's dispersion.", "check_against_measurements": {"summary": "Against measurements on dense films and bulk glasses of oxides and oxynitrides, this method's mean error, and its root-mean-square error in a change, were: density 1% low and 5% (45 cases); Young's modulus 18% low and 21% (29 cases); index 1% high and 3% (34 cases); dielectric constant κ 3% low and 37% (76 cases); Tauc gap 13% low and 23% (31 cases, and 1 with no value). Over amorphous materials of all sorts, they were 1% high and 2% for 50 bond lengths, and 1% high and 13% for 53 coordination numbers. No formation energy or thermal conductivity was compared.", "properties": {"density": {"bar": "met", "least_change_taken_as_resolved": "12%"}, "Young's modulus": {"bar": "missed, with an error in a change of 21% (23% among films), against a bar of 11% and 64% for predicting no change", "least_change_taken_as_resolved": "26%"}, "refractive index": {"bar": "missed, with an error in a change of 4.1% among films, against a bar of 3.5% and 19% for predicting no change", "least_change_taken_as_resolved": "7%"}, "dielectric constant κ": {"bar": "missed, with an error in a change of 37% (45% among films), against a bar of 15% and 90% for predicting no change", "least_change_taken_as_resolved": "57%"}, "Tauc gap": {"bar": "missed, with an error in a change of 23%, against a bar of 9% and 39% for predicting no change", "least_change_taken_as_resolved": "26%"}, "mean bond length": {"bar": "missed, with an error in a change of 2.7% among films, against a bar of 2% and 22% for predicting no change", "least_change_taken_as_resolved": "4%"}, "mean coordination number": {"bar": "missed, with an error in a change of 13% (15% among films), against a bar of 10% and 69% for predicting no change", "least_change_taken_as_resolved": "17%"}}}, "atoms_in_the_cell": {"Al": 4, "Ge": 6, "O": 66, "Si": 24}, "density_g_per_cm3": 2.707, "youngs_modulus_gpa": 71.474, "mean_coordination": 4.147, "mean_bond_length_angstrom": 1.675, "formation_energy_ev_per_atom": -2.723, "bulk_modulus_gpa": 40.852, "shear_modulus_gpa": 29.574, "failures": [], "structure_from_the_learned_potential": {"cubic_cell_side_angstrom": 11.34, "positions_angstrom": {"Al": [[3.296, 3.645, 8.93], [3.975, 2.72, 4.163], [6.42, 10.158, 3.207], [10.694, 4.077, 10.53]], "Ge": [[5.426, 2.627, 7.229], [0.858, 11.109, 10.315], [5.114, 9.813, 7.757], [1.88, 8.326, 0.254], [6.043, 5.276, 9.227], [3.884, 8.754, 2.361]], "O": [[5.462, 1.29, 0.735], [9.461, 5.282, 4.974], [4.785, 6.504, 4.951], [6.834, 8.557, 10.942], [9.736, 3.343, 9.342], [11.333, 1.7, 5.023], [1.557, 10.966, 4.83], [8.643, 11.215, 6.697], [9.537, 9.169, 5.284], [6.807, 6.826, 8.72], [5.08, 2.828, 5.575], [2.0, 2.745, 1.428], [2.496, 2.258, 4.931], [4.17, 1.391, 3.06], [7.387, 9.198, 2.073], [9.853, 2.394, 2.9], [10.05, 3.677, 0.7], [10.981, 4.181, 6.698], [6.282, 11.097, 7.942], [1.988, 4.16, 7.962], [0.559, 1.102, 0.023], [1.311, 6.353, 6.775], [9.288, 0.242, 4.256], [1.591, 0.969, 7.009], [6.868, 0.492, 2.777], [4.878, 10.338, 2.031], [1.038, 9.824, 0.12], [3.473, 3.771, 10.651], [9.07, 2.7, 5.35], [2.989, 0.412, 0.888], [0.34, 7.687, 4.858], [3.743, 2.007, 8.208], [9.508, 7.325, 3.385], [2.894, 8.165, 5.585], [2.339, 9.441, 2.845], [8.41, 10.132, 9.02], [8.359, 4.087, 7.274], [0.996, 3.638, 10.442], [7.158, 3.979, 9.569], [1.467, 7.467, 10.091], [4.97, 8.81, 9.177], [3.911, 6.951, 2.548], [2.274, 5.945, 4.344], [11.251, 5.658, 8.809], [11.111, 9.592, 3.246], [3.725, 10.779, 7.355], [4.912, 8.956, 3.929], [7.542, 11.185, 0.299], [11.049, 5.459, 2.636], [3.553, 8.541, 0.579], [9.257, 9.337, 0.027], [2.272, 0.122, 9.392], [8.58, 4.723, 2.586], [10.271, 8.049, 9.413], [7.993, 1.599, 8.551], [1.845, 5.224, 0.997], [10.891, 5.98, 11.213], [10.809, 10.65, 9.404], [0.88, 7.546, 1.477], [5.361, 8.645, 6.503], [4.131, 4.329, 3.457], [7.125, 10.11, 4.803], [5.246, 6.322, 10.453], [4.845, 4.362, 8.246], [7.798, 2.449, 1.225], [0.96, 0.457, 2.528]], "Si": [[9.479, 4.077, 6.073], [8.594, 10.498, 5.242], [9.886, 1.719, 4.354], [6.989, 1.044, 1.283], [5.969, 7.725, 9.879], [1.452, 1.165, 5.388], [4.38, 0.58, 1.711], [2.82, 0.63, 7.969], [4.506, 8.071, 5.273], [2.134, 3.826, 0.209], [3.813, 5.854, 3.763], [1.611, 1.192, 1.264], [9.692, 9.536, 9.822], [7.882, 0.032, 8.091], [0.748, 5.032, 7.514], [11.311, 6.894, 9.845], [7.72, 9.572, 0.567], [9.034, 3.306, 1.84], [9.604, 5.697, 3.401], [1.709, 7.048, 5.377], [0.478, 5.997, 1.337], [10.434, 8.436, 4.162], [1.168, 10.412, 3.357], [8.316, 3.218, 8.677]]}}, "structure_relaxed_by_dft": {"cubic_cell_side_angstrom": 11.172, "positions_angstrom": {"Al": [[2.954, 3.461, 9.252], [4.079, 2.794, 4.102], [6.429, 10.106, 3.16], [10.753, 4.034, 10.285]], "Ge": [[3.661, 3.172, 6.808], [0.733, 10.885, 10.197], [5.026, 9.664, 7.614], [1.867, 8.283, 0.301], [5.717, 5.126, 9.092], [3.95, 8.704, 2.254]], "O": [[5.433, 1.41, 0.741], [9.142, 5.129, 4.808], [4.779, 6.383, 4.783], [6.617, 8.324, 10.813], [9.563, 3.435, 9.242], [0.21, 1.901, 4.784], [1.668, 10.879, 4.741], [8.619, 11.1, 6.673], [9.371, 8.953, 5.305], [6.503, 6.651, 8.56], [4.911, 3.282, 5.647], [1.816, 2.728, 1.615], [2.718, 2.266, 5.33], [4.123, 1.399, 3.113], [7.309, 9.043, 2.065], [9.708, 2.345, 2.819], [10.282, 3.544, 0.671], [10.8, 4.192, 6.502], [6.142, 10.976, 7.777], [2.028, 3.833, 7.603], [0.55, 1.18, 11.103], [1.576, 6.166, 6.654], [9.434, 0.162, 4.267], [1.381, 0.868, 7.014], [6.958, 0.575, 2.669], [4.894, 10.295, 1.97], [0.888, 9.712, 0.271], [3.657, 3.541, 10.86], [8.998, 2.55, 5.324], [2.948, 0.525, 0.893], [0.273, 7.404, 4.891], [3.45, 1.927, 8.197], [9.321, 7.211, 3.299], [2.897, 8.071, 5.389], [2.384, 9.339, 2.761], [8.168, 9.851, 8.838], [8.183, 4.026, 7.172], [1.354, 3.637, 10.212], [6.856, 3.849, 9.392], [1.497, 7.466, 9.925], [4.76, 8.7, 9.039], [3.948, 6.903, 2.37], [2.291, 5.84, 4.146], [0.175, 5.46, 8.7], [11.013, 9.361, 3.307], [3.609, 10.591, 7.146], [4.953, 8.868, 3.827], [7.382, 10.944, 0.18], [10.916, 5.352, 2.66], [3.555, 8.556, 0.479], [9.089, 9.037, 11.148], [2.218, 11.026, 9.313], [8.489, 4.651, 2.294], [10.105, 7.806, 9.14], [7.89, 1.561, 8.534], [1.919, 5.201, 1.081], [10.846, 5.863, 11.023], [10.569, 10.422, 9.223], [0.893, 7.459, 1.516], [5.347, 8.474, 6.398], [4.103, 4.264, 3.188], [7.062, 10.127, 4.776], [4.928, 6.184, 10.318], [4.311, 4.295, 8.266], [7.901, 2.371, 0.902], [0.828, 0.398, 2.459]], "Si": [[9.255, 4.0, 5.961], [8.555, 10.366, 5.238], [9.855, 1.696, 4.259], [6.986, 1.047, 1.14], [5.7, 7.562, 9.742], [1.461, 1.158, 5.412], [4.356, 0.674, 1.694], [2.661, 0.453, 7.911], [4.527, 7.956, 5.129], [2.285, 3.768, 0.48], [3.835, 5.796, 3.548], [1.51, 1.183, 1.257], [9.471, 9.267, 9.595], [7.733, 0.032, 8.001], [0.81, 4.917, 7.278], [0.062, 6.789, 9.662], [7.562, 9.341, 0.525], [9.063, 3.229, 1.638], [9.401, 5.586, 3.273], [1.756, 6.92, 5.223], [0.507, 5.918, 1.377], [10.255, 8.234, 4.17], [1.186, 10.238, 3.313], [8.133, 3.18, 8.591]]}}, "run_times": ["melt and quench on the learned potential PET-MAD-S 1.6 (with VASP's single points, to correct its pressure), 5 runs (97 to 102 atoms): 5,063 to 6,863 s each on 4 vCPUs (AMD EPYC, Intel Xeon).", "r²SCAN+rVV10 relaxation in VASP, 6 runs (97 to 102 atoms): 349 to 4,065 s each on 16 vCPUs (AMD EPYC, Intel Xeon).", "r²SCAN response to a field in VASP, 4 runs (100 to 102 atoms): 1,406 to 2,825 s each on 16 vCPUs (AMD EPYC).", "r²SCAN response to a field in VASP (again, by damped steps, as the Born charges had missed their sum rule), 3 runs (100 to 102 atoms): 1,968 to 4,938 s each on 16 vCPUs (AMD EPYC).", "r²SCAN+rVV10 force constants in VASP, 4 runs (100 to 102 atoms): 821 to 1,468 s each on 16 vCPUs (AMD EPYC, Intel Xeon).", "r²SCAN+rVV10 elastic constants in VASP, 6 runs (97 to 102 atoms): 1,669 to 3,963 s each on 16 vCPUs (AMD EPYC, Intel Xeon).", "HSE06 levels in VASP, 4 runs (100 to 102 atoms): 147 to 280 s each on 16 vCPUs (AMD EPYC, Intel Xeon).", "r²SCAN optical spectrum in VASP, 4 runs (100 to 102 atoms): 451 to 930 s each on 16 vCPUs (AMD EPYC, Intel Xeon).", "melt and quench on the learned potential PET-MAD-S 1.6 (102 atoms): 5,302 s on 4 vCPUs (AMD EPYC)."]}